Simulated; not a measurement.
{"formula": "PdSiSeS2", "space_group": "C2/m", "property": "band gap", "method": {"name": "HSE06, without phonons or spin–orbit coupling, but for the values that name the coupling", "program": "dft", "known_error": "In our tests on nine compounds of Pd, Pt or Ir without moments, none an oxide, fluoride or chloride, HSE06 missed the measured gap by 0.3 eV on average, either way."}, "notes": ["HSE06's band edges were sought on its k-mesh, at points where the ground state's bands lie at or near their edges, and where its own levels pointed to a narrower gap. So a place that symmetry doesn't fix is usually taken from those bands, and is only rough.", "Coordinates of k are in the reciprocal axes of the conventional cell."], "structure": {"cell": {"a": 14.176, "b": 3.437, "c": 9.338, "beta": 107.19}, "sites": [["Pd", "4i", 0.1136, 0, 0.484], ["Si", "4i", 0.4137, 0, 0.1939], ["Se", "4i", 0.4177, 0, 0.7092], ["S", "4i", 0.1267, 0, 0.953], ["S", "4i", 0.3258, 0, 0.3427]], "relaxed_in": "r²SCAN+rVV10", "starting_structure": "a calculated one from the Open Quantum Materials Database"}, "values": {"band_gap_eV": 2.22, "gap_type": "indirect", "valence_top_at": "Γ", "conduction_bottom_at": "near k = (0.07, 0.23, 0.49)", "least_direct_gap_eV": 2.42, "least_direct_gap_at": "near k = (0.05, 0.21, −0.5)", "band_gap_with_spin_orbit_eV": 2.2}, "ground_state": {"method": "r²SCAN+rVV10", "program": "dft", "energy_above_hull_meV_per_atom": 36, "band_gap_eV": 1.27, "magnetic_order": "none"}, "notes_on_the_results": {"notes": ["The gap with spin–orbit coupling is HSE06's, less the 0.02 eV that the coupling takes from the gap in r²SCAN on this structure."]}, "run_times": {"this_property": ["HSE06 single point with band energies (10 atoms, 81 k-points, bands at 8 k-points): 35 s on 16 vCPUs (AMD EPYC).", "r²SCAN single point, 2 runs (10 atoms): 12 s (60 k-points) and 19 s (225 k-points) on 4 vCPUs (AMD EPYC).", "r²SCAN single point with band energies (10 atoms, 60 k-points, bands at 104 k-points): 10 s on 16 vCPUs (AMD EPYC).", "r²SCAN single point with band energies, 2 runs (10 atoms, 60 k-points): 10 s (bands at 61 k-points) and 14 s (bands at 45 k-points) on 4 vCPUs (AMD EPYC).", "r²SCAN+SOC single point with band energies (10 atoms, 60 k-points, with a search for the band edges over many further k-points): 13 s on 16 vCPUs (AMD EPYC).", "Together these used 19 vCPU-minutes.", "Of these, the runs added for a study of the band edges with spin–orbit coupling (methods run: r²SCAN, r²SCAN+SOC) used 9.8 vCPU-minutes.", "A calculation may also rest on runs that weren't added for it."]}}